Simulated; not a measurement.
{"formula": "RbI", "space_group": "Fm-3m", "property": "the elastic constants, and the bulk, shear and Young's moduli", "method": {"name": "small strains, starting from the crystal as relaxed in rev-vdW-DF2", "program": "VASP 6.6.1", "run_in": "rev-vdW-DF2", "as_run": ["VASP strained the relaxed crystal, in rev-vdW-DF2."], "in_general": "The cell is strained slightly along each independent direction, its atoms are relaxed, and the elastic constants are read from the stresses, in the ground state's own method and magnetic order. The moduli are Hill's means for a dense polycrystal at 0 K. They say how a perfect crystal gives at first, and nothing of when it yields or breaks. Our DFT code, VASP or ABINIT gives the forces and stresses, and our own scripts fit the constants to them. Outside our DFT code they also relax the atoms, and they correct VASP's stress for its cutoff."}, "notes": ["VASP strained the relaxed crystal, in rev-vdW-DF2."], "caution": "Some of these results are doubtful; see the notes after them.", "structure": {"cell": {"a": 7.319}, "sites": [["Rb", "4a", 0, 0, 0], ["I", "4b", 0.5, 0.5, 0.5]], "relaxed_in": "rev-vdW-DF2", "starting_structure": "a measured one from the Crystallography Open Database"}, "values": {"bulk_modulus_in_GPa": 12, "shear_modulus_in_GPa": 6, "Young's_modulus_in_GPa": 15}, "notes_on_the_results": {"notes": ["Elastic constants in GPa (atoms relaxed under strains of about 1%): C₁₁ = 31.0, C₁₂ = 2.1, C₄₄ = 2.7.", "A polycrystal, by Hill's mean: bulk modulus 11.7 GPa, shear modulus 5.7 GPa, Young's modulus 14.7 GPa, Poisson's ratio 0.29. The crystal is so anisotropic that the mean is only a rough guide, since Reuss's and Voigt's bounds put the shear modulus between 4.0 and 7.4 GPa."]}, "run_times": {"this_calculation": ["The learned potential PET-OMat, finite-difference Hessian to precondition DFT's relaxation, 2 runs (2 atoms): 1 s each on 4 vCPUs (AMD EPYC).", "VASP, rev-vdW-DF2 relaxation in a fixed cell for the elastic constants, 2 runs (2 atoms, 6×6×6 k-mesh, 1 step): 23 to 24 s each on 16 vCPUs (AMD EPYC).", "Together these used 13 vCPU-minutes."]}}